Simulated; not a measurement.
{"material": "amorphous SiO₂/largely crystalline HfO₂ with an oxide layer of 75% Be and 25% Sc", "family": "dipole layers between amorphous silica and largely crystalline hafnia", "design": {"dopant": "Sc", "codopant": "Be", "share": 75}, "added_cations_1e14_per_cm2": {"Be": 5.44, "Sc": 1.81}, "method": "Learned potentials made this structure. NEP89 quenched the two films, and PET-MAD relaxed them, and then, with every mass set to 25 u, melted the middle of the stack at 5000 K, held it at 3200 K for 4.5 ps, cooled it to 1400 K in 9 ps and then to 100 K, and relaxed it. r²SCAN at 500 eV (PAW, Γ point, dipole correction) then relaxed it for up to 12 steps, towards 0.12 eV/Å. Atoms tagged 0 stayed where the potentials put them, and those tagged 2 moved as one body. The undoped stacks' and crystalline oxides' values were calculated beforehand in the DFT code, with the same PAW files. A threshold shift is the vacuum step of a blank, which is the same stack with a layer of HfO₂, less this stack's.", "check_against_measurements": "This method missed its check: for six elements, differences between mean shifts were 0.32 V off, where 0.25 was allowed and predicting no change gives 0.44. That supports a large change's direction, and not its size. The other quantities are unchecked. No measured shift was compared for Be. Measured with Sc alone, in other stacks: −0.05 V for a whole film of its oxide, with fixed charge taken out (Adachi et al., ECS Transactions 11(4), 157, 2007).", "limits": "There is no silicon channel, gate metal or fixed charge, and the layer was put at the interface by hand. The potentials have no explicit long-range electrostatics. PET-MAD's energies favour large dipoles more than r²SCAN's do, so it probably exaggerates differences between layers. The slab's free faces can set its gap. The melt's height is fixed by an assumed volume for each oxide, which the added thickness mostly repeats.", "note": "This is one small glass. Its step scatters from glass to glass by 0.6 to 1.2 V, depending on the layer, so only the mean of many is a prediction. A state's shares are as the DFT code divides it among the atoms, and another division would give other shares.", "zero_of_the_shifts": "The blank only adds HfO₂ to HfO₂, which should shift nothing, yet its vacuum step lies 0.26 ± 0.05 V from that of the stack with no layer, for an unknown cause. So the zero of these shifts is unsure by about that much, and those from the blank were mostly more negative than the measured ones.", "threshold_shift_of_all_cells_V": {"mean": 0.051, "standard_error": 0.065, "cells": 128, "mean_from_the_stack_with_no_layer": 0.316}, "r2SCAN": {"vacuum_step_hafnia_less_silica_eV": -1.178, "slab_gap_eV": 4.45, "highest_filled_state_shares": {"O": 0.95, "Si": 0.0, "Hf": 0.05, "Be": 0.0, "Sc": 0.0}, "lowest_empty_state_shares": {"O": 0.39, "Si": 0.01, "Hf": 0.6, "Be": 0.0, "Sc": 0.01}, "threshold_shift_V": -0.366, "largest_force_left_eV_per_angstrom": 0.093, "dopants": {"Be": {"effective_coordination_number": 3.5, "oxygen_bond_angstrom": 1.612, "share_of_its_oxygens_on_Si": 0.53, "share_of_its_oxygens_on_Hf": 0.65}, "Sc": {"effective_coordination_number": 4.07, "oxygen_bond_angstrom": 2.017, "share_of_its_oxygens_on_Si": 0.67, "share_of_its_oxygens_on_Hf": 0.22}}, "Si_O_Si_bridges": 39, "oxygens_on_one_Si": 18, "O_O_bonds": 0}, "structure_from_the_learned_potentials": {"cell_angstrom": [10.5, 10.5, 28.0], "elements": "O Si Si Si O O O Si O O O O O O O Si O O Si Si O O Si O O Si O O Si O Si O Si O Si O O O Si O O O O O Si Si O O O Si O O O O Si O O Si O O O O O Si O Si O Si Si Si O O O O O Hf O Hf O O Hf Hf Hf Hf Hf O O O Hf O O O O Hf O Hf O O O O O O O O O O O O O Hf O Hf Hf O Hf Hf O O O O Hf Hf O O O Hf O O Hf O Hf Hf Hf O O O Hf O O O O Hf O O O O Be O O O O O Be O Sc O Be Be Be Sc Be", "tags": "11101010011010101100010010001110100001111110111101101010100001010011101011112111111121212122222122121222122212212221111121112221112222112212212111111111111111111", "positions_angstrom": [[1.726, 4.95, 12.492], [6.291, 9.638, 10.5], [3.267, 5.421, 12.053], [6.634, 8.382, 7.612], [9.879, 3.92, 12.421], [3.826, 2.789, 8.927], [9.361, 9.084, 13.626], [9.465, 2.589, 8.38], [0.504, 2.255, 7.916], [5.724, 5.726, 15.268], [9.751, 8.114, 11.117], [0.215, 10.23, 7.874], [7.167, 0.484, 10.711], [9.564, 5.928, 6.193], [0.759, 1.573, 12.399], [0.152, 10.073, 6.238], [1.139, 3.379, 10.559], [7.766, 4.311, 11.125], [8.408, 1.641, 5.943], [4.251, 2.934, 7.388], [5.741, 6.997, 7.614], [4.763, 7.742, 13.297], [5.97, 5.375, 7.535], [7.142, 5.053, 6.472], [6.045, 6.194, 11.487], [5.689, 0.572, 6.206], [8.088, 7.968, 7.069], [10.138, 7.206, 8.503], [0.432, 1.924, 10.879], [3.854, 4.306, 11.075], [7.001, 5.469, 10.347], [8.391, 1.663, 7.578], [4.126, 2.816, 10.539], [6.766, 9.087, 9.055], [2.854, 0.858, 6.251], [1.548, 0.157, 5.579], [4.211, 0.313, 5.536], [1.239, 0.754, 10.074], [9.623, 6.952, 10.005], [7.801, 2.272, 12.649], [5.727, 2.594, 10.758], [3.462, 10.138, 13.204], [3.416, 1.743, 11.586], [4.683, 4.481, 7.088], [10.294, 8.156, 12.67], [6.22, 7.449, 12.537], [6.794, 8.659, 11.681], [9.508, 2.15, 9.995], [3.076, 2.492, 6.326], [8.445, 1.271, 17.012], [0.022, 5.724, 10.532], [6.43, 4.784, 8.971], [8.055, 6.585, 9.859], [9.149, 4.119, 7.984], [8.282, 3.848, 12.582], [2.651, 0.53, 7.861], [3.212, 6.803, 11.288], [9.586, 7.378, 6.97], [9.504, 0.503, 5.545], [8.792, 3.213, 5.545], [6.974, 1.133, 5.355], [5.688, 1.04, 12.856], [6.045, 9.573, 6.7], [6.652, 1.652, 11.678], [5.433, 1.809, 7.242], [8.686, 4.574, 6.49], [10.141, 6.641, 13.328], [10.208, 6.032, 14.835], [0.507, 4.552, 11.474], [1.196, 0.878, 8.495], [0.187, 4.517, 14.953], [10.424, 8.464, 6.073], [4.931, 3.073, 18.855], [4.539, 0.714, 15.56], [1.543, 2.68, 19.034], [8.353, 6.718, 17.505], [10.168, 1.342, 20.83], [3.037, 0.328, 17.849], [5.197, 7.848, 18.901], [8.425, 2.649, 19.088], [6.297, 1.318, 14.869], [10.267, 3.491, 18.436], [10.152, 9.306, 18.491], [6.486, 9.385, 18.599], [6.668, 5.121, 22.219], [9.824, 2.09, 17.048], [4.919, 9.073, 22.583], [9.055, 5.045, 18.17], [4.92, 7.705, 21.113], [8.68, 6.319, 15.501], [3.164, 3.87, 20.633], [6.668, 6.589, 20.824], [10.171, 3.87, 20.636], [10.168, 5.119, 22.221], [3.166, 1.341, 20.828], [8.088, 8.852, 15.079], [4.915, 3.824, 22.583], [1.421, 9.07, 22.585], [6.751, 8.084, 16.862], [10.167, 6.589, 20.828], [4.981, 0.063, 18.425], [1.42, 3.823, 22.595], [1.417, 1.012, 22.645], [8.418, 1.016, 22.644], [3.861, 7.345, 15.692], [8.414, 6.268, 22.642], [6.675, 3.868, 20.636], [4.919, 1.014, 22.637], [6.616, 5.489, 17.774], [4.918, 2.455, 21.112], [6.675, 9.118, 20.63], [4.167, 9.34, 14.888], [1.417, 7.704, 21.11], [1.417, 6.266, 22.642], [8.419, 7.706, 21.111], [1.929, 6.699, 17.293], [8.18, 0.46, 15.576], [7.087, 2.232, 16.886], [8.309, 0.069, 18.158], [1.253, 4.887, 17.801], [10.168, 10.366, 22.216], [5.131, 6.716, 17.205], [1.015, 7.73, 18.693], [1.153, 10.499, 18.437], [3.17, 6.59, 20.828], [6.67, 10.37, 22.215], [10.17, 9.119, 20.629], [3.399, 4.516, 16.079], [6.793, 3.618, 18.479], [8.397, 7.991, 19.051], [1.417, 2.457, 21.119], [8.42, 2.459, 21.117], [3.167, 10.366, 22.214], [8.423, 3.824, 22.594], [2.888, 9.47, 16.491], [9.369, 8.519, 16.733], [3.167, 5.118, 22.22], [6.672, 1.34, 20.825], [0.828, 6.861, 15.689], [4.92, 6.266, 22.645], [8.421, 9.073, 22.586], [3.062, 3.791, 18.18], [3.167, 9.118, 20.628], [7.228, 7.244, 13.783], [6.213, 9.652, 14.743], [2.647, 2.345, 14.212], [4.327, 0.487, 12.145], [3.8, 5.332, 13.615], [4.699, 9.898, 10.869], [3.05, 2.126, 16.962], [7.662, 4.562, 13.829], [1.331, 8.576, 12.596], [2.236, 1.715, 12.837], [5.169, 2.973, 15.03], [2.076, 4.186, 14.544], [3.613, 5.872, 18.188], [7.255, 5.822, 14.57], [4.504, 6.521, 14.423], [4.788, 4.416, 15.246], [3.077, 8.656, 11.811], [3.732, 2.115, 15.414]]}, "structure_after_r2SCAN": {"cell_angstrom": [10.5, 10.5, 28.0], "elements": "O Si Si Si O O O Si O O O O O O O Si O O Si Si O O Si O O Si O O Si O Si O Si O Si O O O Si O O O O O Si Si O O O Si O O O O Si O O Si O O O O O Si O Si O Si Si Si O O O O O Hf O Hf O O Hf Hf Hf Hf Hf O O O Hf O O O O Hf O Hf O O O O O O O O O O O O O Hf O Hf Hf O Hf Hf O O O O Hf Hf O O O Hf O O Hf O Hf Hf Hf O O O Hf O O O O Hf O O O O Be O O O O O Be O Sc O Be Be Be Sc Be", "tags": "11101010011010101100010010001110100001111110111101101010100001010011101011112111111121212122222122121222122212212221111121112221112222112212212111111111111111111", "positions_angstrom": [[1.779, 5.039, 12.4], [6.32, 9.756, 10.439], [3.307, 5.542, 11.948], [6.634, 8.382, 7.612], [9.932, 3.933, 12.382], [3.826, 2.789, 8.927], [9.47, 9.248, 13.44], [9.465, 2.589, 8.38], [0.504, 2.255, 7.916], [5.822, 5.911, 15.104], [9.763, 8.204, 10.998], [0.215, 10.23, 7.874], [7.202, 0.609, 10.608], [9.564, 5.928, 6.193], [0.802, 1.617, 12.389], [0.152, 10.073, 6.238], [1.17, 3.407, 10.52], [7.796, 4.371, 11.118], [8.408, 1.641, 5.943], [4.251, 2.934, 7.388], [5.741, 6.997, 7.614], [4.837, 7.895, 13.192], [5.97, 5.375, 7.535], [7.142, 5.053, 6.472], [6.072, 6.283, 11.441], [5.689, 0.572, 6.206], [8.088, 7.968, 7.069], [10.138, 7.206, 8.503], [0.464, 1.955, 10.872], [3.887, 4.416, 10.983], [7.009, 5.504, 10.326], [8.391, 1.663, 7.578], [4.145, 2.906, 10.513], [6.766, 9.087, 9.055], [2.854, 0.858, 6.251], [1.548, 0.157, 5.579], [4.211, 0.313, 5.536], [1.249, 0.763, 10.072], [9.614, 6.974, 9.984], [7.774, 2.362, 12.662], [5.754, 2.72, 10.714], [3.474, 10.264, 13.099], [3.435, 1.842, 11.54], [4.683, 4.481, 7.088], [10.367, 8.277, 12.516], [6.288, 7.569, 12.447], [6.839, 8.8, 11.618], [9.527, 2.18, 10.001], [3.076, 2.492, 6.326], [8.661, 1.53, 16.743], [0.01, 5.753, 10.515], [6.43, 4.784, 8.971], [8.052, 6.615, 9.821], [9.149, 4.119, 7.984], [8.34, 3.922, 12.566], [2.651, 0.53, 7.861], [3.265, 6.916, 11.171], [9.586, 7.378, 6.97], [9.504, 0.503, 5.545], [8.792, 3.213, 5.545], [6.974, 1.133, 5.355], [5.704, 1.113, 12.736], [6.045, 9.573, 6.7], [6.676, 1.754, 11.597], [5.433, 1.809, 7.242], [8.686, 4.574, 6.49], [10.224, 6.763, 13.163], [10.33, 6.203, 14.683], [0.545, 4.586, 11.429], [1.196, 0.878, 8.495], [0.258, 4.678, 14.846], [10.424, 8.464, 6.073], [5.17, 3.339, 18.63], [4.667, 0.897, 15.372], [1.748, 2.954, 18.804], [8.568, 6.968, 17.325], [10.411, 1.645, 20.58], [3.281, 0.55, 17.734], [5.422, 8.142, 18.682], [8.66, 2.911, 18.834], [6.441, 1.519, 14.69], [10.496, 3.754, 18.162], [10.398, 9.571, 18.242], [6.749, 9.663, 18.361], [6.911, 5.424, 21.968], [10.034, 2.358, 16.762], [5.162, 9.376, 22.333], [9.264, 5.306, 17.988], [5.162, 8.008, 20.862], [8.824, 6.534, 15.345], [3.407, 4.173, 20.382], [6.911, 6.892, 20.574], [10.414, 4.173, 20.385], [10.41, 5.422, 21.971], [3.409, 1.644, 20.577], [8.233, 9.067, 14.92], [5.158, 4.126, 22.333], [1.664, 9.372, 22.334], [6.968, 8.315, 16.656], [10.41, 6.892, 20.578], [5.266, 0.357, 18.227], [1.663, 4.126, 22.345], [1.66, 1.315, 22.395], [8.661, 1.319, 22.394], [3.956, 7.509, 15.563], [8.657, 6.57, 22.392], [6.918, 4.171, 20.385], [5.162, 1.317, 22.387], [6.828, 5.743, 17.571], [5.161, 2.758, 20.861], [6.918, 9.421, 20.379], [4.302, 9.528, 14.75], [1.66, 8.007, 20.86], [1.66, 6.569, 22.392], [8.662, 8.009, 20.86], [2.174, 6.96, 17.028], [8.351, 0.678, 15.343], [7.295, 2.48, 16.639], [8.551, 0.342, 17.905], [1.473, 5.144, 17.554], [10.411, 10.669, 21.965], [5.341, 6.965, 17.038], [1.247, 8.002, 18.427], [1.377, 10.789, 18.262], [3.413, 6.893, 20.578], [6.913, 10.672, 21.964], [10.413, 9.422, 20.378], [3.543, 4.696, 15.907], [7.026, 3.87, 18.235], [8.631, 8.293, 18.82], [1.66, 2.76, 20.869], [8.663, 2.762, 20.867], [3.41, 10.669, 21.964], [8.666, 4.127, 22.344], [3.127, 9.624, 16.439], [9.591, 8.745, 16.503], [3.41, 5.421, 21.969], [6.914, 1.643, 20.574], [1.012, 7.028, 15.448], [5.163, 6.569, 22.395], [8.664, 9.376, 22.335], [3.279, 4.042, 17.982], [3.41, 9.421, 20.377], [7.338, 7.382, 13.65], [6.346, 9.834, 14.605], [2.729, 2.486, 14.129], [4.347, 0.599, 12.053], [3.862, 5.498, 13.496], [4.727, 10.026, 10.773], [3.274, 2.325, 16.819], [7.781, 4.68, 13.81], [1.399, 8.685, 12.41], [2.284, 1.773, 12.814], [5.288, 3.152, 14.827], [2.157, 4.33, 14.457], [3.833, 6.112, 17.988], [7.365, 5.992, 14.452], [4.569, 6.685, 14.303], [4.906, 4.591, 15.064], [3.148, 8.774, 11.671], [3.874, 2.286, 15.265]]}, "run_times": ["melt and quench of 2 cells with the learned potential PET-MAD, 64 runs (161 atoms): 1,920 to 4,810 s each on 4 vCPUs (AMD EPYC, Intel Xeon).", "r²SCAN relaxation, 128 runs (161 atoms): 111 to 1,269 s each on 16 vCPUs (AMD EPYC, Intel Xeon).", "HSE06 single point, 4 runs (161 atoms): 605 to 812 s each on 16 vCPUs (AMD EPYC, Intel Xeon)."]}